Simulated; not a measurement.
{"formula": "La3Y2In", "space_group": "P-1", "property": "electric field gradients and quadrupole couplings", "method": {"name": "r²SCAN", "program": "dft", "known_error": "In our tests on 74 crystals, none a known magnet or with a U, 83 quadrupole couplings lay typically 10% from the measured ones, but small ones can be far off, and in four salts with nearly degenerate d orbitals Fe's Mössbauer splittings were mostly 1.6 to 3 times too large."}, "notes": ["The gradients are for atoms at rest. Vzz is the tensor's principal value of largest size. A coupling is the size of eQVzz/h, for the isotope's tabulated quadrupole moment Q (Stone, IAEA, INDC(NDS)-0833, 2021). A site's number counts its element's sites in the structure's order.", "Spin–orbit coupling is left out, which can move the gradients at and beside In. In our tests it moved some heavy elements' by next to nothing, and Bi's in Bi₂Se₃ by over half."], "caution": "Some of these results are doubtful; see the notes after them.", "values": {"sites": {"La1": {"Vzz_1e21_V_per_m2": -13.7, "asymmetry": 0.61, "isotope": "139La", "quadrupole_coupling_size_MHz": 68.3, "highest_NQR_line_MHz": 14.1}, "La2": {"Vzz_1e21_V_per_m2": -13.3, "asymmetry": 0.29, "isotope": "139La", "quadrupole_coupling_size_MHz": 66.3, "highest_NQR_line_MHz": 14.1}, "La3": {"Vzz_1e21_V_per_m2": -11.8, "asymmetry": 0.87, "isotope": "139La", "quadrupole_coupling_size_MHz": 58.8, "highest_NQR_line_MHz": 11.6}, "Y1": {"Vzz_1e21_V_per_m2": 3.63, "asymmetry": 0.36}, "Y2": {"Vzz_1e21_V_per_m2": 2.76, "asymmetry": 0.9}, "In": {"Vzz_1e21_V_per_m2": -4.53, "asymmetry": 0.77, "Vzz_axis": "towards a neighbouring La", "isotope": "115In", "quadrupole_coupling_size_MHz": 84.5, "highest_NQR_line_MHz": 13.4}}}, "structure": {"cell": {"a": 6.698, "b": 6.817, "c": 9.696, "alpha": 97.96, "beta": 95.52, "gamma": 114.96}, "sites": [["La", "2i", 0.0644, 0.303, 0.2539], ["La", "2i", 0.2817, 0.9748, 0.0451], ["La", "2i", 0.4116, 0.6444, 0.6265], ["Y", "2i", 0.1151, 0.8503, 0.398], ["Y", "2i", 0.2433, 0.4489, 0.9342], ["In", "2i", 0.4236, 0.176, 0.7104]], "relaxed_in": "r²SCAN", "starting_structure": "a calculated one from the Alexandria database"}, "ground_state": {"method": "r²SCAN", "program": "dft", "energy_above_hull_meV_per_atom": 60, "magnetic_order": "ferromagnetic", "kind_of_order_is_decided_in_this_method": false}, "notes_on_the_results": {"notes": ["The run for the nuclei lost most of the crystal's weak moments, so its values aren't those of the magnetic state.", "By Löwdin's projections, In's p orbital along the axis of Vzz holds 0.86 electrons, and the two across it 0.82 each on average. These counts move charge from anions to cations, so they compare only between sites with like neighbours, and to about 0.03 electron. In our tests an imbalance of under 0.2 electron followed the gradient poorly.", "At La1, La2, La3, Y1 and Y2, a coarser mesh of k-points may change the gradient by up to a quarter, or by 0.04 × 10²¹ V/m² where it is small.", "Where the asymmetry is near 1, Vzz's sign and axis say little.", "The remaining notes are on the crystal's structure and ground state.", "The magnetic order is undecided, since the lowest states are too close to rank with confidence. DFT often gives a metal weak moments that the real one lacks, so this one's may not be real."]}, "run_times": {"this_property": ["r²SCAN single point with electric field gradients, 2 runs (12 atoms, spin-polarised): 1.9 min (280 k-points) and 6.0 min (540 k-points) on 16 vCPUs (AMD EPYC).", "r²SCAN single point, 2 runs (12 atoms, 280 k-points, spin-polarised): 3.6 to 4.3 min each on 16 vCPUs (AMD EPYC).", "Together these used 4.2 vCPU-hours."]}}